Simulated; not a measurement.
{"formula": "Ca2GaSnN", "space_group": "P2_1/m", "property": "electric field gradients and quadrupole couplings", "method": {"name": "r²SCAN", "program": "dft", "known_error": "In our tests on 74 crystals, 83 quadrupole couplings of various elements lay typically 10% from the measured ones, and within 25% four times in five, though small ones can be far off."}, "notes": ["The gradients are for atoms at rest. Vzz is the tensor's principal value of largest size. A coupling is the size of eQVzz/h, for the isotope's tabulated quadrupole moment Q (Stone, IAEA, INDC(NDS)-0833, 2021). A site's number counts its element's sites in the structure's order.", "Spin–orbit coupling is left out, which can move the gradients at and beside Sn. In our tests it moved some heavy elements' by next to nothing, and Bi's in Bi₂Se₃ by over half."], "caution": "Some of these results are doubtful; see the notes after them.", "structure": {"cell": {"a": 6.84, "b": 4.087, "c": 8.452, "beta": 108.78}, "sites": [["Ca", "2e", 0.1871, 0.25, 0.4675], ["Ca", "2e", 0.1909, 0.25, 0.8633], ["Ga", "2e", 0.546, 0.25, 0.2643], ["Sn", "2e", 0.6939, 0.25, 0.8037], ["N", "2e", 0.8351, 0.25, 0.3353]], "relaxed_in": "r²SCAN", "starting_structure": "a calculated one, made by putting other elements into a structure from the Materials Project or the Crystallography Open Database and relaxing it with the learned potential PET-OMat"}, "values": {"sites": {"Ca1": {"Vzz_1e21_V_per_m2": -2.08, "asymmetry": 0.79, "isotope": "43Ca", "quadrupole_coupling_size_MHz": 2.06, "highest_NQR_line_MHz": 0.411}, "Ca2": {"Vzz_1e21_V_per_m2": -1.82, "asymmetry": 0.84, "isotope": "43Ca", "quadrupole_coupling_size_MHz": 1.79, "highest_NQR_line_MHz": 0.355}, "Ga": {"Vzz_1e21_V_per_m2": 17.2, "asymmetry": 0.44, "Vzz_axis": "along c", "isotope": "69Ga", "quadrupole_coupling_size_MHz": 71.1, "highest_NQR_line_MHz": 36.6}, "Sn": {"Vzz_1e21_V_per_m2": 4.06, "asymmetry": 0.85}, "N": {"Vzz_1e21_V_per_m2": 1.63, "asymmetry": 0.69, "isotope": "14N", "quadrupole_coupling_size_MHz": 0.808, "highest_NQR_line_MHz": 0.745}}}, "ground_state": {"method": "r²SCAN", "program": "dft", "energy_above_hull_meV_per_atom": 33, "magnetic_order": "none"}, "notes_on_the_results": {"notes": ["By Löwdin's projections, Ga's p orbital along the axis of Vzz holds 0.62 electrons, and the two across it 0.74 each on average. These counts move charge from anions to cations, so they compare only between sites with like neighbours, and to about 0.03 electron. In our tests an imbalance of under 0.2 electron followed the gradient poorly.", "At Ca1, Ca2, Sn and N, a coarser mesh of k-points may change the gradient by up to a quarter, or by 0.04 × 10²¹ V/m² where it is small.", "Where the asymmetry is near 1, Vzz's sign and axis say little.", "The remaining notes are on the crystal's structure and ground state.", "The ground state's bands, in r²SCAN, touch or overlap only slightly, and that functional can close a real gap."]}, "run_times": {"this_property": ["r²SCAN single point with electric field gradients, 2 runs (10 atoms): 17 s (840 k-points) and 30 s (1,764 k-points) on 16 vCPUs (AMD EPYC).", "r²SCAN single point (10 atoms, 384 k-points): 17 s on 16 vCPUs (AMD EPYC).", "Together these used 17 vCPU-minutes."]}}